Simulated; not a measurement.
{"formula": "Li2MnSiO4", "space_group": "Pc", "property": "lattice thermal conductivity", "of": {"temperature_K": 300}, "method": {"name": "the phonons' Boltzmann equation with three-phonon, four-phonon and isotope scattering but none by spins, and wave-like tunnelling between branches, on forces from r²SCAN+U", "program": "The DFT code, phono3py 4.13 and FourPhonon 1.3, with our own scripts for the force constants", "known_error": "In our test of r²SCAN near 300 K on 44 crystals that are bonded in three dimensions, it lay typically 13% above single crystals' measured values and 50% above polycrystals', and one in ten was off by a factor of 2. None of those was a metal or a magnet, or held hydrogen."}, "notes": ["The crystal is taken as perfectly ordered, and any mixing of its elements on one kind of site, as in a solid solution, would usually lower the conductivity, and greatly if their masses differ widely.", "The conductivity is a mean over directions, for the perfect lattice as it is at 0 K, whether or not that survives to this temperature.", "The force constants were fitted to the forces in 70 randomly displaced supercells, with Born charges found by perturbation theory with PBEsol+U, on the crystal as relaxed in that, with a U of 3.9 eV on Mn.", "The forces are those of the antiferromagnetic state that was calculated, at 0 K. Heat that the spins carry is left out, and so is their scattering of phonons. That scattering would lower the lattice's part, above all where the spins are disordered. In our test at 300 K, MnF₂, MnO and MnTe, and NiO and Fe₂O₃ with a U, came out at 0.7 to 1.4 times their measured conductivities, but Cr₂O₃ at 3.4 times.", "The strongest bonds set the cubic forces' share, which says little of a loosely held atom.", "The carriers' medians are weighted by the heat that each mode carries, and that of the free path needn't be the product of the other two. These medians follow whichever modes still carry the heat, so more scattering can raise them.", "Branches are counted from the lowest at each wavevector.", "The phonons' mesh has 405 wavevectors, and a listed mode's share of the heat is that of all its equivalent wavevectors together. The modes nearest Γ also stand for the longer waves that the mesh misses, so their shares, and those of the lowest frequencies, depend on the mesh.", "Tunnelling between branches is in the conductivity, and is left out of the shares of the heat and of the medians.", "An element's sites are numbered in the order in which the structure lists them.", "The heat capacity and the diffusivity too are the vibrations' alone.", "Wavevectors q are in the reciprocal axes of the conventional cell.", "The remaining notes are on the crystal's structure and ground state.", "In our tests on oxides of divalent Mn or Ni, the gap in r²SCAN with a U was mostly too narrow, by up to 1.8 eV.", "r²SCAN+U can choose the wrong magnetic order, or give one to a crystal that really has none."], "structure": {"cell": {"a": 4.995, "b": 5.44, "c": 8.005, "beta": 128.49}, "sites": [["Li", "2a", 0, 0.1521, 0], ["Li", "2a", 0.2518, 0.317, 0.7523], ["Mn", "2a", 0.7469, 0.3353, 0.2455], ["Si", "2a", 0.4947, 0.1694, 0.5008], ["O", "2a", 0.1732, 0.1722, 0.5067], ["O", "2a", 0.3752, 0.3209, 0.286], ["O", "2a", 0.5986, 0.1134, 0.9939], ["O", "2a", 0.8241, 0.3042, 0.717]], "relaxed_in": "r²SCAN+U (U = 1.7 eV on Mn)", "starting_structure": "a calculated one from the Materials Cloud three-dimensional crystals database, as copied in the data set Massive Atomic Diversity"}, "values": {"conductivity_W_per_m_K": 7.7, "conductivity_by_axis_W_per_m_K": {"a": 8.8, "b": 7.0, "c": 7.8}, "principal_conductivities_W_per_m_K": [7.0, 7.4, 8.8], "isotopically_pure_conductivity_W_per_m_K": 7.8, "conductivity_in_100_nm_grains_W_per_m_K": 4.8, "conductivity_by_axis_within_one_100_nm_grain_W_per_m_K": {"a": 5.5, "b": 4.2, "c": 4.9}, "frequency_below_which_heat_is_carried_in_100_nm_grains_cm-1": {"50%": 79, "90%": 191}, "percent_of_heat_by_the_lowest_three_branches_in_100_nm_grains": 81, "lattice_thermal_diffusivity_mm2_per_s": 2.9, "isochoric_heat_capacity_MJ_per_m3_K": 2.69, "heat_carriers": {"median_free_path_nm": 56, "median_speed_km_per_s": 3.4, "median_lifetime_ps": 14, "percent_of_heat_capacity_that_carries_half_the_heat": 0.72}, "frequency_below_which_heat_is_carried_cm-1": {"50%": 69, "90%": 126}, "percent_of_heat_by_frequency_cm-1": {"0 to 25": 3, "25 to 50": 27, "50 to 75": 27, "75 to 100": 22, "100 to 125": 11, "125 to 150": 3, "150 to 175": 0, "175 to 200": 1, "200 to 225": 1, "over 225": 4}, "percent_of_heat_by_branch": {"1": 35, "2": 31, "3": 22, "4": 3, "5": 2, "6": 1, "7 to 48": 7}, "modes_that_carry_the_most_heat": [{"branch": 1, "at": "q = (0, 1/9, 0)", "equivalent_wavevectors": 2, "frequency_cm-1": 23, "speed_km_per_s": 3.3, "lifetime_ps": 120, "percent_of_heat": 3.0}, {"branch": 3, "at": "q = (1/9, 0, −1/5)", "equivalent_wavevectors": 2, "frequency_cm-1": 60, "speed_km_per_s": 6.6, "lifetime_ps": 21, "percent_of_heat": 2.8}, {"branch": 1, "at": "q = (1/9, 0, −1/5)", "equivalent_wavevectors": 2, "frequency_cm-1": 30, "speed_km_per_s": 3.5, "lifetime_ps": 72, "percent_of_heat": 2.7}, {"branch": 3, "at": "q = (1/9, 1/9, −1/5)", "equivalent_wavevectors": 4, "frequency_cm-1": 73, "speed_km_per_s": 6.1, "lifetime_ps": 14, "percent_of_heat": 2.6}, {"branch": 3, "at": "q = (0, 1/9, 0)", "equivalent_wavevectors": 2, "frequency_cm-1": 47, "speed_km_per_s": 6.8, "lifetime_ps": 23, "percent_of_heat": 2.4}, {"branch": 3, "at": "q = (1/9, 1/9, 0)", "equivalent_wavevectors": 4, "frequency_cm-1": 76, "speed_km_per_s": 6.0, "lifetime_ps": 13, "percent_of_heat": 2.4}, {"branch": 1, "at": "q = (1/9, 0, 0)", "equivalent_wavevectors": 2, "frequency_cm-1": 34, "speed_km_per_s": 3.6, "lifetime_ps": 52, "percent_of_heat": 2.3}, {"branch": 2, "at": "q = (0, 0, 1/5)", "equivalent_wavevectors": 2, "frequency_cm-1": 42, "speed_km_per_s": 3.9, "lifetime_ps": 45, "percent_of_heat": 2.2}], "heat_capacity_weighted_anharmonic_linewidth_percent_of_frequency": 1.6, "cubic_forces_at_classical_thermal_displacements_percent_of_harmonic": 17, "four_phonon_percent_of_heat_carrying_phonons_scattering": 5, "tunnelling_percent_of_conductivity": 4}, "ground_state": {"method": "r²SCAN+U", "program": "dft", "energy_above_hull_meV_per_atom": 7, "magnetic_order": "antiferromagnetic"}, "notes_on_the_results": {"notes": ["The direction of the lowest principal value lies along b.", "The conductivity would be 5% higher without four-phonon scattering, and unchanged in the relaxation-time approximation.", "Our own correction for the longest sound waves, which phono3py's mesh samples poorly, gives 17% of the conductivity.", "The grains' walls are taken to scatter every phonon. The conductivity in grains includes 0.29 W/(m K) of tunnelling, which was calculated again with the walls' scattering added to the modes' widths. The values by axis within one grain include tunnelling.", "Tunnelling isn't calculated again for the mean values without four-phonon scattering and with one isotope of each element, but is held at 0.29 W/(m K).", "By the fitted force constants, the lowest optical mode at Γ is 125 cm⁻¹, moving the atoms mostly along c, with 71% of its kinetic energy on Mn and 25% on O (10% on O3); and the lowest mode of the waves that double the cell, at q = (0, 1/2, 0), is 71 cm⁻¹, with 44% of its kinetic energy on Mn, 34% on O and 15% on Si. A mode can be low because its atoms are heavy, so these shares needn't show which atom is held most loosely.", "A separate calculation of its harmonic spectrum, by frozen waves, found no imaginary mode at its own wavevectors.", "The remaining notes are on the crystal's structure and ground state.", "The crystal lies 7 meV per atom above another structure of this formula, a measured one (COD 2236685) in space group Pmn2_1."]}, "run_times": {"this_property": ["Drawing of randomly displaced supercells: 5 s on 4 vCPUs (AMD EPYC).", "r²SCAN+U single point, 74 runs (spin-polarised): from 10 s (96 atoms, 2 k-points) to 1.8 min (160 atoms, 9 k-points) on 16 vCPUs, summing to 33 min.", "PBEsol+U single point (32 atoms, 3×3×3 k-mesh, spin-polarised): 22 s on 4 vCPUs (Intel Xeon).", "PBEsol+U single point (32 atoms, 5×5×5 k-mesh, spin-polarised): 22 s on 16 vCPUs (AMD EPYC).", "PBEsol+U relaxation (32 atoms, 3×3×3 k-mesh, spin-polarised, 5 steps): 12 s on 16 vCPUs (AMD EPYC).", "PBEsol+U single point with band energies, 3 runs (32 atoms, 5×5×5 k-mesh, spin-polarised): from 22 s (bands at 11 k-points) to 35 s (bands at 73 k-points) on 16 vCPUs (AMD EPYC), summing to 90 s.", "PBEsol+U DFPT permittivity and Born charges with their ground state (32 atoms, 3×3×3 k-mesh, further k-points of its own for the field's response, spin-polarised): 39 s on 16 vCPUs (AMD EPYC).", "phono3py and FourPhonon, phonon Boltzmann transport with three-phonon scattering and randomly sampled four-phonon processes, after a fit of force constants to given forces (16 atoms, 405 three-phonon q-points): 10 min on 16 vCPUs (Intel Xeon).", "Together these used 12 vCPU-hours."]}}